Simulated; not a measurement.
{"property": "energy of a planar fault", "host": "ZnS", "host_structure": "zinc-blende", "fault": "coherent twin boundary on (1 1 1)", "condition": "−3% of normal strain", "series": ["The coherent twin boundary on (1 1 1) in zinc-blende ZnS, by normal strain"], "definition": "The energy is the excess over the perfect crystal, for each unit of the fault's area. The twin is a rotated one, which keeps the crystal's polarity. The strain lies along the normal, with the plane's lattice held. Every functional's energy is at r²SCAN's constant normal stress, and counts the work done against that, which is most of the strain's effect, so their agreement on it says little.", "method": "r²SCAN, with plane waves and PAW, in a periodic cell of 48 atoms with no vacuum, and two boundaries in its 72 Å. The stacking defines the structure, so none was searched for. The atoms and the cell relaxed along the normal, keeping the threefold symmetry. The plane waves faded out smoothly about a cutoff of 360 eV, with Gaussian smearing of 0.01 eV, and energies are taken to zero width. It was relaxed on 7×7×1 k-points, and its energy is on 12×12×1. The DFT code's search for lower electronic states ran on each final structure, and included magnetic ones. HSE06, PBEsol and LDA repeated it as single points on r²SCAN's structures, at 300, 300 and 300 eV. The structures were scaled by 0.994 for PBEsol and 0.983 for LDA, which brings the pure host to that functional's own volume. HSE06 took the coarser mesh, and its energies add r²SCAN's change from that to the finer one. TASK gave band edges alone. There is no spin–orbit coupling, and no vibration or temperature. Neighbours are listed out to 2.85 Å, or to 1.22 times the nearest one's distance if that is more.", "known_errors": "Against measured intrinsic, I2 and single Shockley faults in 20 semiconductors, the median error was 10% (6 mJ/m²) in r²SCAN, 11% in HSE06, 18% in PBEsol and 29% in LDA. r²SCAN missed by a factor of 1.7 to 4.6 in ZnO, where it was low, and in GaN, InN, BeO, ZnS and ZnSe, where it was high. Other stackings' energies weren't checked. Cells half as long again moved 14 faults' energies by 1.2 mJ/m² (0.5%) on average, and at most by 9 (2.5%). The effect of strain or of carriers hasn't been checked against measurements.", "fault_energy_mJ_per_m2": {"r2SCAN": 10.6, "HSE06": 5.3, "PBEsol": 10.5, "LDA": 12.8}, "agreement": "The methods agree on the sign. They span 7.5, or 77% of their mean size.", "band_edges": {"about": "These are one-electron levels of the repeated cell, with no exciton. Each shift is from the perfect crystal's edge, aligned by the atoms' potentials midway between faults, and a narrowing over the gap means that the bands overlap. r²SCAN looked for the edges at the crystal's valleys and along lines of the plane's zone, and the other functionals took its best k-points, which are in the cell's first two reciprocal vectors. A share is a level's within 4 Å of a fault's middle, where 17% of the atoms lie. A level that the fault binds weakly or repels depends on the faults' spacing, and on the field that their steps of potential leave between them. A shift away from the gap comes from the repetition, and a lone fault has none. Against 12 measured falls of an exciton's energy at stacking faults, HSE06's narrowing had a median error of 23% (0.03 eV). It was within 15% for six of seven faults in 4H-SiC and 78% too large for the (4,1) fault, and 31 to 52% too small in GaN, ZnO and GaAs. Other boundaries' levels weren't checked. Cells half as long again moved five narrowings by 0.02 eV (14%) on average, and more than doubled 3C-SiC's, which is polar.", "HSE06": {"perfect_gap_eV": 3.388, "narrowing_eV": -0.015, "last_filled_level": {"shift_eV": -0.006, "share_near_a_fault": 0.16, "k_in_the_plane": [0.0, 0.0]}, "first_empty_level": {"shift_eV": 0.01, "share_near_a_fault": 0.14, "k_in_the_plane": [0.0, 0.0]}}, "r2SCAN": {"perfect_gap_eV": 2.721, "narrowing_eV": -0.016, "last_filled_level": {"shift_eV": -0.006, "share_near_a_fault": 0.16, "k_in_the_plane": [0.0, 0.0]}, "first_empty_level": {"shift_eV": 0.01, "share_near_a_fault": 0.14, "k_in_the_plane": [0.0, 0.0]}}, "TASK": {"perfect_gap_eV": 3.888, "narrowing_eV": -0.018, "last_filled_level": {"shift_eV": -0.006, "share_near_a_fault": 0.16, "k_in_the_plane": [0.0, 0.0]}, "first_empty_level": {"shift_eV": 0.012, "share_near_a_fault": 0.12, "k_in_the_plane": [0.0, 0.0]}}, "agreement_on_the_narrowing": "The methods agree on the sign. They span 0.003, or 18% of their mean size."}, "rise_in_an_electron's_potential_energy_across_the_fault_towards_the_cation_face_eV": {"r2SCAN": 0.015, "HSE06": 0.019, "PBEsol": 0.012, "LDA": 0.006}, "at_the_fault_r2SCAN": {"energy_for_each_cell_of_the_plane_meV": 8.4, "area_of_that_cell_ang2": 12.58, "on_the_coarser_mesh_mJ_per_m2": 10.6, "expansion_along_the_normal_ang": 0.013, "layers_by_cubic_or_hexagonal_stacking": "cccccchccccccccccchccccc", "nearest_inequivalent_atoms": [{"element": "S", "height_ang": -4.9, "stacking": "cubic", "neighbours_ang": "1 Zn at 2.301, 3 Zn at 2.314", "bader_charge_e": -0.97}, {"element": "Zn", "height_ang": -4.18, "stacking": "cubic", "neighbours_ang": "1 S at 2.301, 3 S at 2.314", "bader_charge_e": 0.97}, {"element": "S", "height_ang": -1.88, "stacking": "cubic", "neighbours_ang": "1 Zn at 2.301, 3 Zn at 2.317", "bader_charge_e": -0.97}, {"element": "Zn", "height_ang": -1.15, "stacking": "hexagonal", "neighbours_ang": "1 S at 2.306, 3 S at 2.317", "bader_charge_e": 0.97}, {"element": "S", "height_ang": 1.15, "stacking": "hexagonal", "neighbours_ang": "1 Zn at 2.306, 3 Zn at 2.315", "bader_charge_e": -0.97}, {"element": "Zn", "height_ang": 1.87, "stacking": "cubic", "neighbours_ang": "1 S at 2.301, 3 S at 2.315", "bader_charge_e": 0.97}, {"element": "S", "height_ang": 4.17, "stacking": "cubic", "neighbours_ang": "1 Zn at 2.301, 3 Zn at 2.315", "bader_charge_e": -0.97}, {"element": "Zn", "height_ang": 4.89, "stacking": "cubic", "neighbours_ang": "1 S at 2.301, 3 S at 2.315", "bader_charge_e": 0.97}]}, "perfect_crystal_r2SCAN": {"space_group": "F-43m (216)", "unstrained_cell_to_which_the_indices_refer": {"a_ang": 5.39, "b_ang": 5.39, "c_ang": 5.39, "alpha": 90.0, "beta": 90.0, "gamma": 90.0}, "bulk_modulus_at_fixed_shape_and_sites_GPa": 79, "unstrained_gap_eV": 2.71, "stress_xx_yy_zz_GPa_tension_positive": [-1.5, -1.5, -4.5], "atoms": [{"element": "S", "neighbours_ang": "1 Zn at 2.301, 3 Zn at 2.315", "bader_charge_e": -0.97}, {"element": "Zn", "neighbours_ang": "1 S at 2.301, 3 S at 2.315", "bader_charge_e": 0.97}]}, "structure_r2SCAN": {"space_group": "P6_3mc (186)", "cell_ang": [[3.812, 0.0, 0.0], [1.906, 3.301, 0.0], [0.0, 0.0, 72.476]], "atoms_ang": ["Zn 0.000 0.000 -0.013", "S 0.000 0.000 2.288", "Zn 3.812 2.201 3.006", "S 3.812 2.201 5.307", "Zn 1.906 1.100 6.024", "S 1.906 1.100 8.326", "Zn 0.000 0.000 9.043", "S 0.000 0.000 11.344", "Zn 3.812 2.201 12.062", "S 3.812 2.201 14.363", "Zn 1.906 1.100 15.080", "S 1.906 1.100 17.381", "Zn 0.000 0.000 18.106", "S 0.000 0.000 20.412", "Zn 1.906 1.100 21.132", "S 1.906 1.100 23.433", "Zn 3.812 2.201 24.150", "S 3.812 2.201 26.451", "Zn 0.000 0.000 27.169", "S 0.000 0.000 29.470", "Zn 1.906 1.100 30.187", "S 1.906 1.100 32.489", "Zn 3.812 2.201 33.206", "S 3.812 2.201 35.507", "Zn 0.000 0.000 36.225", "S 0.000 0.000 38.526", "Zn 1.906 1.100 39.244", "S 1.906 1.100 41.545", "Zn 3.812 2.201 42.262", "S 3.812 2.201 44.564", "Zn 0.000 0.000 45.281", "S 0.000 0.000 47.582", "Zn 1.906 1.100 48.300", "S 1.906 1.100 50.601", "Zn 3.812 2.201 51.318", "S 3.812 2.201 53.619", "Zn 0.000 0.000 54.344", "S 0.000 0.000 56.650", "Zn 3.812 2.201 57.370", "S 3.812 2.201 59.671", "Zn 1.906 1.100 60.388", "S 1.906 1.100 62.689", "Zn 0.000 0.000 63.407", "S 0.000 0.000 65.708", "Zn 3.812 2.201 66.425", "S 3.812 2.201 68.727", "Zn 1.906 1.100 69.444", "S 1.906 1.100 71.746"]}, "run_times": ["r²SCAN relaxation of the perfect crystal, in the DFT code (2 atoms): 7 s on 8 vCPUs (AMD EPYC).", "r²SCAN relaxation of a fault, with single points of it and of the perfect crystal, in the DFT code (48 atoms): 478 s on 16 vCPUs (Intel Xeon).", "HSE06 single points on r²SCAN's structures, in the DFT code (48 atoms): 912 s on 16 vCPUs (AMD EPYC 9755).", "PBEsol search for the perfect crystal's volume, in the DFT code (2 atoms): 4 s on 8 vCPUs (AMD EPYC).", "PBEsol single points on r²SCAN's structures, in the DFT code (48 atoms): 100 s on 16 vCPUs (Intel Xeon 6975P-C).", "LDA search for the perfect crystal's volume, in the DFT code (2 atoms): 4 s on 8 vCPUs (AMD EPYC).", "LDA single points on r²SCAN's structures, in the DFT code (48 atoms): 60 s on 16 vCPUs (Intel Xeon 6975P-C).", "TASK single points on r²SCAN's structures, in the DFT code (48 atoms): 203 s on 16 vCPUs (Intel Xeon 6975P-C)."]}